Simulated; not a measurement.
{"formula": "HfZr5C5", "space_group": "C2/m", "property": "electric field gradients and quadrupole couplings", "method": {"name": "r²SCAN", "program": "dft", "known_error": "In our tests on 74 crystals, 83 quadrupole couplings of various elements lay typically 10% from the measured ones, and within 25% four times in five, though small ones can be far off."}, "notes": ["The gradients are for atoms at rest. Vzz is the tensor's principal value of largest size. A coupling is the size of eQVzz/h, for the isotope's tabulated quadrupole moment Q (Stone, IAEA, INDC(NDS)-0833, 2021). A site's number counts its element's sites in the structure's order.", "Spin–orbit coupling is left out, which can move the gradients at and beside Hf. In our tests it moved some heavy elements' by next to nothing, and Bi's in Bi₂Se₃ by over half."], "caution": "Some of these results are doubtful; see the notes after them.", "structure": {"cell": {"a": 10.494, "b": 4.697, "c": 6.662, "beta": 108.48}, "sites": [["Hf", "2a", 0, 0, 0], ["Zr", "2c", 0, 0, 0.5], ["Zr", "4i", 0.3252, 0, 0.6718], ["Zr", "4i", 0.3302, 0, 0.1552], ["C", "2b", 0, 0.5, 0], ["C", "4i", 0.166, 0, 0.3344], ["C", "4i", 0.1669, 0, 0.8331]], "relaxed_in": "r²SCAN", "starting_structure": "a calculated one from the Alexandria database"}, "values": {"sites": {"Hf": {"Vzz_1e21_V_per_m2": -1.05, "asymmetry": 0.03, "Vzz_axis": "at 59° to its shortest bond (to C)", "isotope": "177Hf", "quadrupole_coupling_size_MHz": 85.9, "highest_NQR_line_MHz": 18.4}, "Zr1": {"Vzz_1e21_V_per_m2": 18.9, "asymmetry": 0.03, "isotope": "91Zr", "quadrupole_coupling_size_MHz": 80.5, "highest_NQR_line_MHz": 24.1}, "Zr2": {"Vzz_1e21_V_per_m2": 6.65, "asymmetry": 0.19, "isotope": "91Zr", "quadrupole_coupling_size_MHz": 28.3, "highest_NQR_line_MHz": 8.43}, "Zr3": {"Vzz_1e21_V_per_m2": 7.21, "asymmetry": 0.09, "isotope": "91Zr", "quadrupole_coupling_size_MHz": 30.7, "highest_NQR_line_MHz": 9.19}, "C1": {"Vzz_1e21_V_per_m2": 0.32, "asymmetry": 0.87}, "C2": {"Vzz_1e21_V_per_m2": 0.4, "asymmetry": 0.47}, "C3": {"Vzz_1e21_V_per_m2": 0.5, "asymmetry": 0.88}}}, "ground_state": {"method": "r²SCAN", "program": "dft", "energy_above_hull_meV_per_atom": 51, "magnetic_order": "none"}, "notes_on_the_results": {"notes": ["At Zr1, Zr2, Zr3, C1, C2 and C3, a coarser mesh of k-points may change the gradient by up to a quarter, or by 0.04 × 10²¹ V/m² where it is small.", "Where the asymmetry is near 1, Vzz's sign and axis say little."]}, "run_times": {"this_property": ["r²SCAN single point with electric field gradients, 2 runs (11 atoms): 9 s (576 k-points) and 20 s (1,280 k-points) on 16 vCPUs (AMD EPYC)."]}}